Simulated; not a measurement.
{"formula": "ScMnFe", "space_group": "Imma", "property": "surface energy and work function", "of": {"face": "(0 0 1)", "terminations": ["Sc, with 2 Mn at 0.91 Å beneath it as cut", "2 Fe, with Sc at 0.92 Å beneath it as cut"]}, "method": {"name": "r²SCAN on a slab", "program": "dft", "known_error": "In our r²SCAN tests on four faces of Fe and Ni, work functions were 0.25 to 1.0 eV too low, and Fe's mean surface energy matched measurement; other magnets' are untested."}, "notes": ["The slab was started in the crystal's magnetic order, and no other was tried at the face.", "The surface stress is rough: in our test on one face of a metal, it went from 0.8 to 1.9 N/m with the mesh and the thickness.", "The moments are sizes, for each element's outermost atoms, however deep those lie. Each is within a sphere whose radius is about 0.4 of its atom's shortest bond, so a change in that bond at the face changes the value by that alone.", "The cut breaks 23.6 Sc–Fe (2.89 to 3.04 Å), 15.7 Mn–Fe (2.52 to 2.59 Å), 15.7 Sc–Mn (2.98 to 3.08 Å) and 7.9 Sc–Sc (3.13 Å) bonds per nm², for the two new faces together.", "The slab's two sides differ, so its energy and stress are their means, and any pair of numbers is in the order of the terminations.", "The slab is bare and stoichiometric. A learned potential (PET-OMat) chose its cut and starting positions, from which r²SCAN relaxed it, with its middle held. A reconstruction may have been missed, and no other thickness was tried.", "The remaining notes are on the crystal's structure and ground state.", "r²SCAN puts the magnetic metals Cr, Fe and Co too low in energy beside many of their compounds, so one that has been made can seem unstable, most of all where that element is among its competing phases.", "r²SCAN can give a metal moments that are too large, or that the real one lacks, and can choose the wrong order.", "r²SCAN's large moments on Mn made several metals' volumes over 5% too large in our tests."], "caution": "The crystal's structure or ground state is in some doubt; see the notes after the results.", "structure": {"cell": {"a": 5.038, "b": 5.055, "c": 7.321}, "sites": [["Sc", "4e", 0, 0.25, 0.626], ["Mn", "4c", 0.25, 0.25, 0.25], ["Fe", "4a", 0, 0, 0]], "relaxed_in": "r²SCAN", "starting_structure": "a calculated one from the Alexandria database", "slab": {"atoms": 24, "thickness_A": 14.6, "surface_cell": {"a": 5.04, "b": 5.05, "gamma": 90.0}}}, "values": {"mean_surface_energy_J_per_m2": 1.88, "work_function_eV": [3.43, 3.82], "mean_tensile_surface_stress_averaged_over_directions_N_per_m": 0.0, "outer_atoms_move_out_from_slab_middle_A": [{"Sc": -0.15}, {"Fe": -0.16}], "moment_within_spheres_of_topmost_atoms_μB": [{"Mn": 3.59, "Fe": 2.43}, {"Mn": 3.26, "Fe": 2.77}], "their_moment_within_spheres_in_the_crystal_μB": [{"Mn": 3.19, "Fe": 2.41}, {"Mn": 3.19, "Fe": 2.41}]}, "ground_state": {"method": "r²SCAN", "program": "dft", "energy_above_hull_meV_per_atom": 91, "magnetic_order": "antiferromagnetic"}, "notes_on_the_results": {"notes": ["Another cut of this face gives 2.07 J/m².", "The remaining notes are on the crystal's structure and ground state.", "In its magnetic order, a distortion shifts atoms by up to 0.08 Å, which is averaged out in the structure that is given."]}, "run_times": {"this_property": ["The learned potential PET-OMat, first guess at the structure, which DFT may not use (12 atoms): 12 s on 4 vCPUs (AMD EPYC).", "The learned potential PET-OMat, screening and relaxations of candidate slabs, 4 runs (at most 96 atoms): from 59 s (1 face) to 2.7 min (12 faces) on 16 vCPUs, summing to 6.3 min.", "r²SCAN relaxation in a fixed cell, 6 runs (spin-polarised, cell with vacuum): from 3.7 min (36 atoms, 40 k-points, 6 steps) to 28 min (72 atoms, 20 k-points, 6 steps) on 16 vCPUs (Intel Xeon), summing to 66 min.", "r²SCAN single point, 11 runs (spin-polarised): from 76 s (12 atoms, 1,089 k-points) to 12 min (72 atoms, 42 k-points, cell with vacuum) on 16 vCPUs, summing to 46 min.", "Together these used 32 vCPU-hours.", "These runs were for 6 cuts of its faces together."]}}